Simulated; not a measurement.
{"formula": "CoRhPt6", "space_group": "P4/mmm", "property": "electric field gradients and quadrupole couplings", "method": {"name": "r²SCAN", "program": "dft", "known_error": "In our tests on 74 crystals, none a known magnet or with a U, 83 quadrupole couplings lay typically 10% from the measured ones, but small ones can be far off, and in four salts with nearly degenerate d orbitals Fe's Mössbauer splittings were mostly 1.6 to 3 times too large."}, "notes": ["Spin–orbit coupling is left out, which can move the gradients at and beside Pt. In our tests it moved some heavy elements' by next to nothing, and Bi's in Bi₂Se₃ by over half.", "The gradients are those of the magnetic state, whose order, uneven filling of the orbitals or slight distortion can give a site a gradient or an asymmetry that the structure's symmetry forbids.", "The remaining notes are on the crystal's structure and ground state.", "r²SCAN puts the magnetic metals Cr, Fe and Co too low in energy beside many of their compounds, so one that has been made can seem unstable, most of all where that element is among its competing phases.", "The magnetic orders were compared without spin–orbit coupling, which is strong on Rh, and can change which is lowest.", "r²SCAN can give a metal moments that are too large, or that the real one lacks, and can choose the wrong order."], "caution": "Some of these results are doubtful; see the notes after them.", "values": {"sites": null}, "structure": {"cell": {"a": 3.894, "c": 7.78}, "sites": [["Co", "1a", 0, 0, 0], ["Rh", "1b", 0, 0, 0.5], ["Pt", "1c", 0.5, 0.5, 0], ["Pt", "1d", 0.5, 0.5, 0.5], ["Pt", "4i", 0, 0.5, 0.2456]], "relaxed_in": "r²SCAN", "starting_structure": "a calculated one from the Alexandria database"}, "ground_state": {"method": "r²SCAN", "program": "dft", "energy_above_hull_meV_per_atom": 12, "magnetic_order": "ferromagnetic"}, "notes_on_the_results": {"notes": ["The gradients are for atoms at rest. Vzz is the tensor's principal value of largest size, in 10²¹ V/m², and η its asymmetry. A site's number counts its element's sites in the structure's order. None is given as a value, since a gradient at Pt didn't settle.", "At Pt1, Vzz = −4.75 along c and η = 0. A coarser mesh of k-points changes it by 19%.", "The gradient at Pt2 didn't settle, since its Vzz of about −0.09 changes by 0.17 on a coarser mesh of k-points.", "The gradient at Pt3 didn't settle, since its Vzz of about −2.51 changes by 0.82 on a coarser mesh of k-points.", "By Löwdin's projections, Pt1's d orbitals hold 8.96 electrons, and dxy + dx²−y² − (dxz + dyz)/2 − dz² is +0.09, with z along the axis of Vzz. These counts move charge from anions to cations, so they compare only between sites with like neighbours, and to about 0.03 electron. A positive imbalance makes Vzz more positive, but uneven p orbitals, which aren't counted, often outweigh it.", "Vzz at other sites: Co +3.00, Rh −0.92. Vzz at Co and Rh is unsure, since it changes much with the k-points.", "At another element's site that isn't called unsure, a coarser mesh of k-points may change the gradient by up to a quarter, or by 0.04 × 10²¹ V/m² where it is small."]}, "run_times": {"this_property": ["r²SCAN single point with electric field gradients, 2 runs (8 atoms, spin-polarised, 800 eV cutoff): 63 s (1,536 k-points) and 2.4 min (3,388 k-points) on 16 vCPUs (AMD EPYC).", "r²SCAN single point (8 atoms, 810 k-points, spin-polarised): 95 s on 4 vCPUs (AMD EPYC).", "Together these used 61 vCPU-minutes."]}}